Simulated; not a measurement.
{"formula": "Pb3ZrTi2O9", "space_group": "Pmm2", "property": "elastic stiffness", "method": {"name": "r²SCAN, from the stresses under strains of about 1% with the atoms relaxed, at 0 K", "program": "dft", "known_error": "In our tests of r²SCAN on semiconductors and insulators without moments, the bulk modulus was typically 6% from the measured one (167 crystals), and the shear modulus 4%, mostly too high (57)."}, "notes": ["The constants are the independent ones, in Voigt's notation, with x along a and y in the plane of a and b.", "The first three moduli are a polycrystal's, as Hill's means of Reuss's and Voigt's bounds, and they give the sound speeds and the Debye temperature. The hydrostatic bulk modulus is a single crystal's, in the limit of zero pressure. The minimum conductivity is Cahill's estimate of what vibrations alone would carry in the same solid fully disordered, at high temperature, and isn't the crystal's.", "An elastically stable crystal can still have unstable vibrations.", "The values leave out spin–orbit coupling.", "The remaining notes are on the crystal's structure and ground state.", "The gap in r²SCAN is typically 20 to 30% too narrow, by our tests."], "caution": "Some of these results are doubtful; see the notes after them.", "values": {"bulk_modulus_GPa": 91.2, "shear_modulus_GPa": 43.6, "young_modulus_GPa": 113, "poisson_ratio": 0.29, "elastically_stable": true, "elastic_constants_GPa": {"C11": 220, "C12": 90.5, "C13": 78.5, "C22": 233, "C23": 77.0, "C33": 70.4, "C44": 45.1, "C55": 34.3, "C66": 90.7}, "density_g_per_cm3": 7.75, "hydrostatic_bulk_modulus_GPa": 69.6, "bulk_modulus_bounds_GPa": [69.6, 113], "shear_modulus_bounds_GPa": [34.8, 52.5], "universal_anisotropy_index": 3.2, "bulk_over_shear_modulus": 2.09, "young_moduli_along_x_y_z_GPa": [132, 149, 32.1], "linear_compressibilities_along_x_y_z_per_TPa": [-0.85, -0.6, 15.8], "longitudinal_sound_speed_km_per_s": 4.39, "transverse_sound_speed_km_per_s": 2.37, "mean_sound_speed_km_per_s": 2.65, "debye_temperature_K": 330, "minimum_lattice_thermal_conductivity_W_per_m_K": 0.89}, "structure": {"cell": {"a": 3.965, "b": 11.792, "c": 4.367}, "sites": [["Pb", "1a", 0, 0, 0], ["Pb", "2g", 0, 0.3251, 0.0011], ["Zr", "1d", 0.5, 0.5, 0.5586], ["Ti", "2h", 0.5, 0.1622, 0.5511], ["O", "1b", 0, 0.5, 0.6613], ["O", "1c", 0.5, 0, 0.6529], ["O", "1d", 0.5, 0.5, 0.1114], ["O", "2g", 0, 0.1625, 0.6438], ["O", "2h", 0.5, 0.163, 0.1517], ["O", "2h", 0.5, 0.3231, 0.6486]], "relaxed_in": "r²SCAN", "starting_structure": "a calculated one from the Materials Project"}, "ground_state": {"method": "r²SCAN", "program": "dft", "energy_above_hull_meV_per_atom": 23, "magnetic_order": "none"}, "notes_on_the_results": {"notes": ["The crystal is so anisotropic that its polycrystal's moduli are only a rough guide."]}, "run_times": {"this_property": ["r²SCAN relaxation in a fixed cell for the elastic constants, 7 runs (15 atoms, 100 k-points): from 28 s (3 steps) to 5.2 min (7 steps) on 4 vCPUs, summing to 13 min."]}}